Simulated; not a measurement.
{"formula": "LiO2", "space_group": "P2_1/c", "property": "lattice thermal conductivity", "of": {"temperature_K": 300}, "method": {"name": "harmonic phonons by finite displacements in r²SCAN", "program": "Our DFT code for the forces and phonopy 4.13 for the interpolation, with our own scripts for the force constants and sums", "known_error": "In our tests of r²SCAN, 11 of 136 crystals with a measured structure had an imaginary mode, and in 7 crystals whose lowest mode was at 20i to 73i cm⁻¹, VASP's lay within 9 cm⁻¹ of it."}, "notes": ["The electrons are smeared by 0.15 eV, which weakens any anomaly that comes from the Fermi surface.", "The k-points can move a metal's low modes far: in our tests a denser mesh raised one by half in one metal, and made a large imaginary one real in another.", "The spectrum is that of this magnetic state, and weak moments that the real metal lacks could hide an instability.", "Wavevectors q are in the reciprocal axes of the conventional cell.", "The remaining notes are on the crystal's structure and ground state.", "r²SCAN can give a metal moments that are too large, or that the real one lacks, and can choose the wrong order."], "caution": "The crystal's structure or ground state is in some doubt; see the notes after the results.", "structure": {"cell": {"a": 4.549, "b": 4.818, "c": 6.292, "beta": 114.83}, "sites": [["Li", "4e", 0.2154, 0.1865, 0.2039], ["O", "4e", 0.0945, 0.7232, 0.6543], ["O", "4e", 0.3242, 0.5873, 0.2002]], "relaxed_in": "r²SCAN", "starting_structure": "a guess, made by putting other elements into another crystal's structure, and relaxing or resizing it with learned potentials"}, "values": {"conductivity_W_per_m_K": null}, "ground_state": {"method": "r²SCAN", "program": "our DFT code", "energy_above_hull_meV_per_atom": 78, "magnetic_order": "ferromagnetic", "kind_of_order_is_decided_in_this_method": false}, "notes_on_the_results": {"notes": ["No conductivity was calculated, since the Boltzmann equation needs every phonon to be real.", "There are imaginary modes at 1 of the 8 wavevectors that were calculated. The lowest calculated mode is 28i cm⁻¹ at q = (1/2, 0, 0). It has 83% of its kinetic energy on O and 17% on Li, and moves the atoms mostly along c. So in r²SCAN the crystal would distort at 0 K, but that functional can invent such a mode in a magnetic metal. In our test it gave a stable ferromagnet (hcp Co) a mode of about 250i cm⁻¹ in two codes, where PBEsol has a real one at 266 cm⁻¹.", "The remaining notes are on the crystal's structure and ground state.", "The crystal's relaxation moved far from the starting structure.", "Another structure of this formula, one from the Materials Project in space group Pnnm, lies 38 meV per atom below the crystal.", "The magnetic order is undecided, since the lowest states are too close to rank with confidence.", "The gap depends on the order: in r²SCAN and on the same k-points, another state, with opposed spins and no net moment, has a gap of 0.31 eV.", "The crystal's O₂ or O₃ groups have unpaired electrons, which r²SCAN spreads into a band. The superoxides of K, Rb and Cs are really insulators (Kováčik et al., 2012, arXiv:1206.1423), and this crystal may well be one too."]}, "run_times": {"this_property": ["Our DFT code, r²SCAN single point, 103 runs (spin-polarised): from 16 s (12 atoms, 576 k-points) to 1.8 min (24 atoms, 576 k-points) on 16 vCPUs, summing to 91 min.", "phonopy, phonon spectrum and thermal properties from given force constants (12 atoms): 2 s on 4 vCPUs (AMD EPYC).", "phonopy, phonon density of states from given force constants (12 atoms): 2 s on 4 vCPUs (AMD EPYC).", "Together these used 24 vCPU-hours."]}}